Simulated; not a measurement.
{"formula": "Re2P5", "space_group": "P-1", "property": "band gap under pressure", "method": {"name": "r²SCAN, from cells of slightly less and more volume with the shape and atoms relaxed, at 0 K", "program": "dft", "known_error": "In our tests of r²SCAN on nine mostly stiff crystals without moments, the gap's dE/d ln V was on average 1.0 eV from the measured one and its dE/dP 7 meV per GPa, though a soft crystal's error per GPa can be many times that."}, "notes": ["The slopes leave out spin–orbit coupling, which can change them."], "values": {"gap_slope_with_pressure_meV_per_GPa": -8.0, "gap_slope_with_log_volume_eV": 1.39, "least_direct_gap_slope_with_log_volume_eV": 1.39, "hydrostatic_bulk_modulus_GPa": 174}, "structure": {"cell": {"a": 7.35, "b": 8.251, "c": 8.363, "alpha": 69.77, "beta": 67.88, "gamma": 87.07}, "sites": [["Re", "2i", 0.0566, 0.0879, 0.0976], ["Re", "2i", 0.1786, 0.5204, 0.2502], ["Re", "2i", 0.3037, 0.142, 0.7103], ["Re", "2i", 0.4258, 0.5783, 0.8577], ["P", "2i", 0.0228, 0.7823, 0.168], ["P", "2i", 0.108, 0.4158, 0.0479], ["P", "2i", 0.1364, 0.0403, 0.3679], ["P", "2i", 0.1607, 0.584, 0.5208], ["P", "2i", 0.2703, 0.8441, 0.7401], ["P", "2i", 0.281, 0.2532, 0.4034], ["P", "2i", 0.3188, 0.8354, 0.4648], ["P", "2i", 0.3755, 0.4517, 0.636], ["P", "2i", 0.3986, 0.0858, 0.9533], ["P", "2i", 0.4651, 0.6917, 0.056]], "relaxed_in": "r²SCAN", "starting_structure": "a measured one from the Crystallography Open Database"}, "ground_state": {"method": "r²SCAN", "program": "dft", "energy_above_hull_meV_per_atom": 0, "band_gap_eV": 0.65, "band_gap_with_spin_orbit_eV": 0.61, "magnetic_order": "none"}, "notes_on_the_results": {"notes": ["With 2% less and more volume (steps of 0.02 in ln V), and the shape and atoms relaxed, the pressure changes by +3.66 and −3.32 GPa, which is a bulk modulus of 174 GPa. Each 1% of volume changes a by 0.32%, b by 0.32% and c by 0.34%, and the angles too.", "The r²SCAN gap changes by −27 meV when squeezed and by +29 meV when stretched, so dE/d ln V is 1.39 eV and dE/dP is −8.0 meV per GPa.", "The gap stays direct, so the least direct gap has nearly the same slope.", "The remaining notes are on the crystal's structure and ground state.", "At its size, the gap in r²SCAN is typically 20 to 40% too narrow, by our tests, and can be under half the real one."]}, "run_times": {"this_property": ["r²SCAN relaxation in a fixed cell, 9 runs (28 atoms, 100 k-points): from 30 s (3 steps) to 56 s (6 steps) on 16 vCPUs (AMD EPYC), summing to 6.8 min.", "r²SCAN single point with band energies, 3 runs (28 atoms, bands at 52 k-points): from 17 s to 19 s (both of those: 60 k-points) on 16 vCPUs (AMD EPYC), summing to 54 s.", "Together these used 2.1 vCPU-hours."]}}